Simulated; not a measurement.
{"formula": "BaMoO4", "space_group": "I4_1/a", "property": "relaxed structure and ground state", "method": {"name": "r²SCAN", "program": "ABINIT 10.8.3", "in_general": "The crystal is relaxed with density functional theory in ABINIT, a plane-wave PAW code, using r²SCAN, a meta-GGA functional, with spin. DFT starts from a learned potential's guess (PET-MAD or PET-OMat) where that lies near the starting structure, and from the starting structure too where the guess goes far. A few collinear magnetic orders are tried wherever a moment survives, and the relaxation keeps the starting symmetry unless such an order lowers it. All this is at 0 K, for perfectly ordered crystals, without zero-point energy, spin–orbit coupling, a Hubbard U or long-range dispersion forces. ABINIT's PAW files are the JTH set, which was made with PBE.", "caveats": ["With this program's PAW files, the formation energies of some oxides, nitrides and fluorides lay 0.04 to 0.07 eV per atom from another program's in tests."]}, "values": {"volume_Å3_per_atom": 16.93, "density_g_per_cm3": 4.86, "formation_energy_eV_per_atom": -2.735, "band_gap_eV": 4.5, "least_direct_gap_eV": 4.5, "magnetic_order": "none"}, "structure": {"origin_choice": 2, "cell": {"a": 5.631, "c": 12.815}, "sites": [["Ba", "4a", 0, 0.25, 0.125], ["Mo", "4b", 0, 0.25, 0.625], ["O", "16f", 0.1201, 0.0182, 0.7023]], "relaxed_in": "r²SCAN", "starting_structure": "a measured one from the Crystallography Open Database", "before_relaxation": {"space_group": "I4_1/a", "origin_choice": 2, "cell": {"a": 5.585, "c": 12.829}, "sites": [["Ba", "4a", 0, 0.25, 0.125], ["Mo", "4b", 0, 0.25, 0.625], ["O", "16f", 0.1146, 0.0217, 0.7]]}}, "measured": ["Measured at 298 K: a = 5.585 Å and c = 12.829 Å (Nogueira et al., Journal of Applied Crystallography, 2013; COD 2300459). The relaxed volume is 1.5% larger. In the measured cell, the relaxed fractional coordinates put every atom within 0.05 Å of its measured place."], "notes_on_the_results": {"notes": ["Relaxed BaMoO₄: space group I4_1/a, 12 atoms in the primitive cell, 16.93 Å³ per atom, 4.86 g/cm³", "Neighbours: Ba has 8 O (4 at 2.76 and 4 at 2.80 Å) [BaO₈ triangular dodecahedron]. Mo has 4 O at 1.77 Å [MoO₄ tetrahedron]. O has 1 Mo at 1.77 Å and 2 Ba at 2.76 and 2.80 Å. The shortest Ba–Mo distance is 3.98 Å.", "Formation energy: −2.735 eV per atom, from bcc Ba (space group Im-3m), bcc Mo (space group Im-3m) and O₂ molecules.", "Magnetism: no moments survive from a start with parallel spins.", "Band gap (r²SCAN): 4.50 eV, direct, at Γ."]}, "run_times": {"this_calculation": ["ABINIT, r²SCAN single point, 2 runs (12 atoms): 3.1 min (32 k-points, spin-polarised, light settings) and 4.7 min (128 k-points) on 16 vCPUs (AMD EPYC).", "The learned potential PET-OMat, finite-difference Hessian to precondition DFT's relaxation (12 atoms): 8 s on 4 vCPUs (AMD EPYC).", "ABINIT, r²SCAN relaxation (12 atoms, 32 k-points, 3 steps): 7.3 min on 16 vCPUs (AMD EPYC).", "ABINIT, r²SCAN single point with band energies (12 atoms, 4×4×4 k-mesh, bands at 47 k-points): 4.4 min on 16 vCPUs (AMD EPYC).", "Together these used 5.2 vCPU-hours."]}}